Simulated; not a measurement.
{"formula": "Sr4Al6MoO16", "space_group": "I-4m2", "property": "relaxed structure and formation energy", "method": {"name": "r²SCAN", "program": "dft", "known_error": "On oxides and halides in our tests, it missed measured formation enthalpies by 0.07 eV per atom and volumes by 1% on average. Its competing phases and elements may have used any of our builds. Put on one zero, their energies agreed within 0.13 meV per atom in nine of ten, but about one magnetic run in fifty ended in another state."}, "notes": ["The hull is built from a list of measured and predicted phases of these elements, in the same method. Most of those were relaxed by a learned potential and then loosely by DFT, which in a few left the potential's cell as it was.", "In our tests the cohesive energies of 22 transition metals missed by 0.4 eV per atom on average, and a compound carries its elements' errors in proportion.", "A label such as Al1 counts that element's sites, in the structure's order.", "The formation energy is relative to fcc Sr (ferromagnetic in r²SCAN, unlike the real metal; the moments lower that metal by about 8 meV per Sr atom), fcc Al, bcc Mo and O₂ molecules.", "Our list of phases has no other structure of this formula, so none was compared.", "The relaxed crystal is itself among the listed phases, one from the Materials Project.", "In a wide-gap oxide of Ti, V, Nb, Ta, Mo or W, the gap in r²SCAN is typically 0 to 15% below the measured edge of absorption, by our tests."], "caution": "Some of these results are doubtful; see the notes after them.", "structure": {"cell": {"a": 9.409, "c": 9.595}, "sites": [["Sr", "8g", 0.2416, 0.2416, 0], ["Al", "2a", 0, 0, 0], ["Al", "2b", 0, 0, 0.5], ["Al", "8i", 0.2481, 0, 0.254], ["Mo", "2c", 0, 0.5, 0.25], ["O", "8h", 0.3388, 0.8388, 0.25], ["O", "8i", 0.1536, 0, 0.0988], ["O", "8i", 0.1641, 0, 0.4155], ["O", "8i", 0.347, 0, 0.858]], "relaxed_in": "r²SCAN", "before_relaxation": {"source": "a calculated one from the Materials Project", "space_group": "I-4m2", "cell": {"a": 9.51, "c": 9.691}, "sites": [["Sr", "8g", 0.2414, 0.2414, 0], ["Al", "2a", 0, 0, 0], ["Al", "2b", 0, 0, 0.5], ["Al", "8i", 0.2483, 0, 0.2536], ["Mo", "2c", 0, 0.5, 0.25], ["O", "8h", 0.3394, 0.8394, 0.25], ["O", "8i", 0.1543, 0, 0.0977], ["O", "8i", 0.1633, 0, 0.4144], ["O", "8i", 0.3459, 0, 0.8583]]}}, "values": {"formation_energy_eV_per_atom": -3.191, "energy_above_hull_meV_per_atom": 9, "cohesive_energy_eV_per_atom": 6.15, "band_gap_eV": 3.93, "gap_is_direct": true, "least_direct_gap_eV": 3.93, "density_g_per_cm3": 3.38, "volume_Å3_per_atom": 15.73, "magnetic_order": "none", "dimensions_of_bonding": 3, "is_polar": false, "nearest_neighbours_Å": {"Al–O": 1.73, "Mo–O": 1.77, "Sr–O": 2.6}, "neighbours": {"Sr": "8 O at 2.60 to 2.83 Å", "Al1, Al2 and Al3": "4 O at 1.73 to 1.74 Å [AlO₄ tetrahedron, angles 102 to 125°]", "Mo": "4 O at 1.77 Å [MoO₄ tetrahedron]", "O1, O2 and O3": "2 Al at 1.73 to 1.74 Å (145 to 154° apart) and 2 Sr at 2.60 to 2.71 Å", "O4": "1 Mo at 1.77 Å and 2 Sr at 2.83 Å"}, "shortest_distances_of_other_pairs_Å": {"Sr–Al": 3.21, "Al–Al": 3.32}, "lowest_mixture_of_other_formulas": [{"formula": "SrAl2O4", "space_group": "P2_1", "share_of_atoms": 0.778, "formation_energy_eV_per_atom": -3.323, "structure_is_from": "the Materials Project"}, {"formula": "SrMoO4", "space_group": "I4_1/a", "share_of_atoms": 0.222, "formation_energy_eV_per_atom": -2.772, "structure_is_from": "the Materials Project"}], "energy_above_that_mixture_meV_per_atom": 9}, "notes_on_the_results": {"notes": ["A learned potential took the relaxation's first steps, and DFT finished it. Its relaxation looked for no distortion of lower symmetry, except any that an order of spins or orbitals brings. A separate calculation of its harmonic phonons, in the same method, gave an imaginary mode. That may mean that the crystal would distort at 0 K. These values are for the structure as given.", "Through its 8 O, Sr shares edges with 2 Sr and 6 Al, and corners with 4 Sr and 2 Mo. Through its 4 O, each Al shares edges with 4 Sr, and corners with 4 Al (Al–O–Al 145 to 154°). Through its 4 O, Mo shares corners with 8 Sr.", "No moments survive from a start with parallel spins.", "The band gap is direct, at Γ."]}, "run_times": {"relaxation_and_ground_state": ["The learned potential PET-MAD, first guess at the structure, which DFT may not use (27 atoms): 12 s on 4 vCPUs (AMD EPYC).", "r²SCAN single point, 2 runs (27 atoms): 21 s (5×5×5 k-mesh) and 28 s (3×3×3 k-mesh, spin-polarised) on 4 vCPUs.", "r²SCAN relaxation (27 atoms, 3×3×3 k-mesh, 4 steps): 17 s on 4 vCPUs (Intel Xeon 6975P-C).", "r²SCAN single point with band energies, 2 runs (27 atoms, 3×3×3 k-mesh): 21 s (bands at 37 k-points) and 23 s (bands at 3 k-points) on 4 vCPUs.", "Together these used 8.1 vCPU-minutes."]}}